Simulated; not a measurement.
{"formula": "MgFeO(PO4)", "space_group": "Cc", "property": "Bader charges", "method": {"name": "r²SCAN+U (U = 2.5 eV on Fe), with Bader's analysis of the density", "program": "our DFT code", "known_error": "In our tests on over 100 crystals, our DFT code's and VASP's mean charges of an element differed by 0.01 e in the median, and by about 0.3 e at most, in perchlorates, where our DFT code's match a calculation with all the electrons."}, "notes": ["Sites are numbered by element in the order of the structure's list, and are given only where an element's atoms differ by 0.05 e or more.", "A Bader charge is not an oxidation state: in a salt it's usually smaller, and in an alloy it also counts how the atoms share the space.", "Our own script averages the atoms' charges, and gives any maximum of the density on a bond between two like atoms of a non-metal or metalloid to those atoms.", "The remaining notes are on the crystal's structure and ground state.", "In our tests on oxides, the gap in r²SCAN with a U missed measured ones by 0.5 eV on average, and was about as often too wide as too narrow.", "r²SCAN+U can choose the wrong magnetic order, or give one to a crystal that really has none."], "structure": {"cell": {"a": 6.859, "b": 8.124, "c": 6.893, "beta": 113.28}, "sites": [["Mg", "4a", 0, 0.1796, 0], ["Fe", "4a", 0.0698, 0.4864, 0.8047], ["P", "4a", 0.0883, 0.1493, 0.5615], ["O", "4a", 0.0236, 0.2422, 0.7218], ["O", "4a", 0.0738, 0.411, 0.0643], ["O", "4a", 0.1851, 0.2727, 0.4552], ["O", "4a", 0.2375, 0.0049, 0.672], ["O", "4a", 0.3972, 0.4419, 0.8966]], "relaxed_in": "r²SCAN+U (U = 2.5 eV on Fe)", "starting_structure": "a calculated one from the Alexandria database"}, "values": {"mean_charges_e": {"Mg": 1.78, "Fe": 1.97, "P": 3.88, "O": -1.53}, "charges_of_unlike_sites_e": {"O1": -1.57, "O2": -1.31, "O3": -1.6, "O4": -1.57, "O5": -1.58}, "mean_basin_volumes_Å3": {"Mg": 5.2, "Fe": 7.8, "P": 2.8, "O": 14.5}}, "ground_state": {"method": "r²SCAN+U", "program": "our DFT code", "energy_above_hull_meV_per_atom": 67, "magnetic_order": "antiferromagnetic"}, "run_times": {"this_property": ["Our DFT code, r²SCAN+U single point with Bader charges (32 atoms, 120 k-points, spin-polarised): 1.7 min on 16 vCPUs (AMD EPYC)."]}}